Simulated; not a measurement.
{"defect": "a dangling bond on In, backed by two As and two O", "passivant": "H", "place": "1.0 Å into the InAs from interface 1, the upper cation-terminated (001) face of InAs under Al₂O₃", "stack": "Al₂O₃ on In-terminated InAs(001)", "series": ["one dangling bond's passivants (at H100, a dangling bond on In, backed by two As and two O) in a stack of Al₂O₃ on In-terminated InAs(001), by the passivant", "H on the dangling bonds in a stack of Al₂O₃ on In-terminated InAs(001)"], "model": "The clean cell has 256 atoms and is 12.2 × 12.2 Å in the plane. It repeats 16 Å of InAs and 13 Å of amorphous Al₂O₃, with no vacuum. The cell is a periodic stack of 16 Å of InAs(001), at its own r²SCAN lattice in the plane, and 13 Å of amorphous Al₂O₃, of about 3.2 g/cm³. The channel's two faces have 34 In–O and 2 In–H bonds. The film has just enough oxygen to close every shell. The learned potentials NEP89 and PET-MAD melted the film and cooled it over about 140 ps, with restraints that kept the faces' chosen bonds, the layers and a small dipole, and kept it from crystallising. It was chosen from several such quenches for a clean gap and a weak field in the channel, in r²SCAN. r²SCAN made and undid 24 defects in it, to let it settle, and relaxed its atoms and its period. A real interface has many local structures, and this is only one model.", "method": "Plane-wave PAW DFT in our DFT code, with waves that fade out about a cutoff of 510 eV and end at 561, the one k-point (¼, ¼, ¼) and 0.01 eV of Gaussian smearing. The meta-GGA r²SCAN and the screened hybrid HSE06 each relaxed all the atoms, at a fixed lattice. The learned potential PET-MAD, which knows no charge, relaxed 11 starts of the bare defect and 21 with the passivant, and proposed their forms. Rough neutral single points, and then the relaxed states' orbitals, suggested which charges could be stable with the Fermi level between about -1.6 and 2.5 eV on HSE06's scale below. No charge past ±4 was tried, nor past ±2 in a cell that differs from the clean one only by an O atom or an added H. r²SCAN relaxed the likeliest forms, and any that were built by rule, with the charge +1 or 0 when bare and +2 or 0 with the passivant. In each charge that the passivated one held, it also relaxed any new form among the lowest two that another learned potential found from those forms and 32 or more distortions. HSE06 relaxed the lowest of them, and further starts. Each charge's lowest state was then solved again with a free spin and a search for lower electronic states. A charge counts only if it stays at the defect, and its periodic images are removed by this study's own solution of Komsa and Pasquarello's model for layered dielectrics. The single points are only of the charges that HSE06 holds. So small a cell can't show a shallow level. A layer's band edges are calculated apart, in the same functional on a k-mesh, and lined up by the potential at its inner atoms. They are the bulk material's, and lack a thin layer's confinement, though a monolayer's are those of the lone sheet. A crystal's have r²SCAN's shift from spin–orbit coupling, which nothing else has, and a glass's lie in the tails of its bands. No energy has vibrations or temperature.", "known_errors": "Against 10 measured activation energies of H₂'s reaction with dangling bonds and of the H's loss, with zero-point terms, HSE06 was 0.35 eV off on average (16% of their size). That missed our marks, but beat predicting no change between like cases. The others' mean misses were: HISS 0.36 eV (17%), r²SCAN 0.39 eV (18%). At the Si and Ge of a channel, its barriers counted from H₂ in the gas were on average 0.33 eV too low (21%), and its energies to free an H atom 0.48 eV too high (18%). Some of the measured barriers count from H₂ dissolved in the oxide, which could move that first error by 0.1 eV (6%) either way. Those are all in Si, SiGe, SiC or SiO₂, and no other material's, passivant's or step's energy was checked. r²SCAN's anharmonic X–H stretches were on average 2.6% from 12 measured ones, some of them on free surfaces. That failed our check, as it did no better between like cases than predicting no change. Against 10 measured levels of dangling bonds at Si and SiC under SiO₂, HSE06 was 0.58 eV off on average (28% of the gap). That failed our check, as it did no better between like cases than predicting no change. On Si its +1/0 levels were on average 0.31 eV too low (28%), and its 0/−1 levels 0.13 eV too high (12%). On SiC those of a C adatom over a second-layer C, which may not be the measured centre, were 2.01 eV too high (62%). Against 46 measured levels of main-group defects in bulk crystals, placed in the middle of such stacks' channels, HSE06 gave a value for 43, and was 0.13 eV off on average (7% of the gap). That missed our marks, but beat predicting no change between like cases. Against 24 measured levels of transition metals placed likewise, HSE06 was 0.18 eV off on average (13% of the gap). That passed our check. Against 9 measured levels in insulators, which are less surely assigned, HSE06 gave a value for 7, and was 0.54 eV off on average (8% of the insulator's calculated gap), mostly too low. That missed our marks, but beat predicting no change between like cases. Against 36 measured valence offsets at insulators, HSE06 was 0.73 eV off on average (36% of their size), mostly too low. That missed our marks, but beat predicting no change between like cases. HSE06's isotropic hyperfine couplings were a median of 22% from 9 measured ones. That missed our marks, but beat predicting no change between like cases. This stack's HSE06 barrier for holes from InAs into amorphous Al₂O₃, as a mean over its interfaces, is 0.59 eV (22%) under the median of 2 laboratories' measurements. This stack's HSE06 barrier for electrons from the valence edge of InAs into amorphous Al₂O₃, as a mean over its interfaces, is 0.10 eV (3%) under the median of 2 laboratories' measurements. A 4×4 k-mesh moved r²SCAN's formation energies of seven defects by up to 0.03 eV (about 1%) in a stack on Si that is 12 Å wide, and a Si vacancy's by 0.18 eV (about 5%) in one of 11 Å. The search for forms had one round unless the method says two, and it can miss a lower one, above all in a glass. After one round, a harder search put some charge over 0.1 eV lower in r²SCAN in 18 of 70 random defects, by 0.55 eV on average (19% of those formation energies) and up to 1.3. After two, a third round did so in 8 of 50 others, by 0.47 eV on average (23% of those formation energies) and up to 1.0. A state with fewer than two unpaired electrons had our DFT code's light search for lower electronic states, and its standard one lowered none of 180 such states. In 139 defects, VASP's r²SCAN levels on the same structures differed by 0.02 eV on average (0.8% of the first layer's HSE06 gap). In 73 cases drawn at random, a wider search from another seed found a passivated form over 0.1 eV lower in r²SCAN for 21, by up to 3.44 eV (74% of its binding energy). In 69 cases, VASP's r²SCAN binding energy on the same structures differed by 0.03 eV on average (0.5%).", "notes": ["The passivated site is the clean stack's own, which was built round this H.", "In each charge the search preferred forms in which the passivant stays as a cap on that atom. One with other bonds can be lower.", "The energies given are the capped site's, and no form with the H as a proton beside the bare defect is counted.", "The lone interstitial: In HSE06's charge +1 it brings the new bond As46–H257.", "Bare: None of the other charges that were tried gave HSE06 a deep level in that range. This cell can't show a shallow level.", "With the passivant: Other charges were tried only in r²SCAN, which gave none that HSE06 took up. This cell can't show a shallow level."], "conventions": "Edges, levels and orbitals count from each functional's own valence edge of InAs, where that layer comes nearest to the bare defect, though a lone interstitial inside that layer counts from the edge at its own place. A built-in field makes that edge vary with depth, which moves any energy that changes the charge. A binding energy is what it takes to remove the passivant, and a reaction energy is negative where passivation gives energy off. An energy at an edge or at mid-gap has the Fermi level there in InAs, and each defect in its lowest held charge. Atoms keep their numbers in the clean stack, added ones follow those, and z runs across the layers. Each near atom is at its periodic image nearest the defect, so a bond may cross the cell's edge. An IAO charge is an atom's charge in our DFT code's intrinsic atomic orbitals.", "band_edges_eV": {"HSE06": {"InAs": {"valence": 0.0, "conduction": 0.25}, "amorphous Al₂O₃": {"valence": -2.34, "conduction": 3.1}}, "HISS": {"InAs": {"valence": 0.0, "conduction": 0.55}, "amorphous Al₂O₃": {"valence": -2.86, "conduction": 3.65}}, "TASK": {"InAs": {"valence": 0.0, "conduction": 0.57}, "amorphous Al₂O₃": {"valence": -1.87, "conduction": 4.25}}, "r²SCAN": {"InAs": {"valence": 0.0, "conduction": -0.02}, "amorphous Al₂O₃": {"valence": -1.74, "conduction": 2.64}}}, "reaction_energy_at_mid-gap_eV": {"exchanging atoms with H₂ molecules": {"HSE06": 1.78, "HISS": 1.69}}, "effect on the gap of InAs": {"bare, it has the charge +1 across the gap, as a fixed charge or an ionised donor; with the passivant, it is neutral across the gap": ["HSE06", "HISS"]}, "lowest_held_charges_as_the_Fermi_level_rises_through_that_gap": {"bare": {"HSE06": ["+1"], "HISS": ["+1"], "TASK": ["+1"]}, "passivated": {"HSE06": ["0"], "HISS": ["0"], "r²SCAN": ["0"]}}, "charge_transition_levels_eV": {"bare": "No deep level was found.", "passivated": "No deep level was found."}, "agreement_of_the_functionals": {"spread_of_the_binding_energy_at_mid-gap": "0.09 eV, or 18% of HSE06's binding energy", "all_give_the_reaction_with_the_elements_one_sign": true, "all_give_one_effect_on_the_gap": true}, "bare_at_mid-gap_in_HSE06": [{"charge": "+1", "net_spin_moment_mu_B": 0, "atoms": [{"atom": "In88", "bonds_angstrom": {"O91": 2.162, "O227": 2.255, "As79": 2.569, "As80": 2.622}, "bond_angles_degrees": [78.3, 89.5, 93.9, 121.9, 135.5, 136.9], "iao_charge": 0.77, "iao_charge_in_the_clean_stack": 0.64}, {"atom": "In84", "bonds_angstrom": {"O92": 2.093, "O96": 2.282, "As75": 2.567, "As76": 2.695}, "bond_angles_degrees": [88.0, 92.6, 100.4, 113.2, 124.1, 138.6], "iao_charge": 0.8, "iao_charge_in_the_clean_stack": 0.85}, {"atom": "O167", "bonds_angstrom": {"Al185": 1.745, "Al192": 1.784, "In87": 2.342}, "bond_angles_degrees": [92.3, 96.2, 171.4], "iao_charge": -0.91, "iao_charge_in_the_clean_stack": -0.9}, {"atom": "O198", "bonds_angstrom": {"Al142": 1.736, "Al217": 1.777, "Al156": 2.016}, "bond_angles_degrees": [92.7, 107.0, 129.3], "iao_charge": -0.9, "iao_charge_in_the_clean_stack": -0.89}, {"atom": "Al232", "bonds_angstrom": {"O150": 1.822, "O141": 1.852, "O125": 1.898, "O218": 1.945, "O129": 2.091}, "iao_charge": 1.33, "iao_charge_in_the_clean_stack": 1.3}], "new_bonds_angstrom": {"In87–O167": 2.34, "Al156–O198": 2.02, "O186–Al255": 2.2}, "broken_bonds_angstrom": {"In84–O167": 3.15, "O198–Al232": 2.85}, "largest_move_of_a_host_atom_angstrom": {"within 5 Å": 0.64, "beyond": 0.71}, "included_correction_for_periodic_images_eV": 0.06}], "passivated_in_HSE06": [{"charge": "0", "net_spin_moment_mu_B": 0, "atoms": [{"atom": "In88", "bonds_angstrom": {"H100": 1.799, "O91": 2.225, "O227": 2.386, "As79": 2.589, "As80": 2.633}, "iao_charge": 0.63, "iao_charge_in_the_clean_stack": 0.64}, {"atom": "H100", "bonds_angstrom": {"In88": 1.799}, "iao_charge": -0.2, "iao_charge_in_the_clean_stack": -0.2}], "distances_across_the_defect_angstrom": {"In88–H100": 1.8}, "largest_move_of_a_host_atom_angstrom": {"within 5 Å": 0.0, "beyond": 0.0}, "included_correction_for_periodic_images_eV": 0.0, "near_atoms_angstrom": {"H100": [-0.48, -0.72, 0.24], "In88": [0.48, 0.72, -0.24], "Al200": [-0.78, -0.37, 2.19], "O227": [-0.42, 1.37, 1.87], "O126": [1.01, -0.71, 2.2], "As80": [2.1, -0.93, -1.5], "O91": [2.26, 1.48, 0.87], "O99": [-2.34, -0.89, 1.51], "As79": [-1.24, 2.22, -1.46], "Al151": [1.99, 0.76, 2.45], "Al247": [1.07, -2.48, 2.36], "In72": [0.37, -2.45, -2.78], "In87": [-3.02, -2.42, 0.22], "O228": [-0.57, -3.11, 2.43], "Al185": [-3.56, 0.33, 1.81], "O148": [-1.18, -0.72, 3.91], "O89": [2.17, -3.29, 1.36], "As77": [-1.27, -3.9, -1.2], "In81": [3.28, 3.23, 0.31]}}], "hydrogen's_vibrations_in_r²SCAN": {"charge": "0", "stretches_with_only_that_bond's_atoms_moving_per_cm": [{"bond": "In88–H100", "length_angstrom": 1.806, "with_H": {"harmonic": 1566, "anharmonic_fundamental": 1530}, "with_D": {"harmonic": 1112, "anharmonic_fundamental": 1094}}], "harmonic_modes_of_its_H_with_all_other_atoms_held_per_cm": [736, 894, 1573], "their_zero_point_energy_eV": {"H": 0.199, "D": 0.14}}, "charges_tried_and_not_held_with_the_passivant": {"r²SCAN": {"+2": "the charge or a change of bonds went elsewhere in the stack"}}, "run_times": ["r²SCAN relaxation in our DFT code, 4 runs (255 to 256 atoms): 126 to 696 s each on 16 vCPUs (AMD EPYC, Intel Xeon).", "search of the defect's forms with the learned potential PET-MAD, 4 runs (255 to 257 atoms): 181 to 506 s each on 16 vCPUs (AMD EPYC).", "r²SCAN single point with a search for lower states in our DFT code (256 atoms): 169 s on 32 vCPUs (Intel Xeon).", "r²SCAN rough single points on the proposed forms in our DFT code, 9 runs (255 to 257 atoms): 34 to 803 s each on 16 vCPUs (AMD EPYC, AMD EPYC 9755, Intel Xeon).", "HSE06 relaxation in our DFT code, 7 runs (256 to 257 atoms): 19 to 38 s each on one H100.", "HSE06 single point with a search for lower states in our DFT code (256 atoms): 52 s on one H200.", "HSE06 relaxation in our DFT code, 3 runs (255 atoms): 342 to 1,301 s each on 32 vCPUs (AMD EPYC, Intel Xeon).", "HSE06 single point with a search for lower states in our DFT code (255 atoms): 1,374 s on 32 vCPUs (AMD EPYC).", "HISS single point with a search for lower states in our DFT code (255 atoms): 1,098 s on 32 vCPUs (AMD EPYC).", "HISS single point with a search for lower states in our DFT code (256 atoms): 79 s on one H200.", "TASK single point with a search for lower states in our DFT code, 2 runs (255 to 256 atoms): 122 to 172 s each on 32 vCPUs (AMD EPYC).", "r²SCAN relaxation in our DFT code, 26 runs (256 to 257 atoms): 12 to 32 s each on one H100.", "relaxations with a learned potential, and not DFT, 7 runs (256 to 257 atoms): 3 to 16 s each on one shared H100.", "r²SCAN single point with a search for lower states in our DFT code, 4 runs (256 to 257 atoms): 15 to 18 s each on one H100.", "HSE06 single point with a search for lower states in our DFT code, 4 runs (256 to 257 atoms): 49 to 71 s each on one H100.", "HISS single point with a search for lower states in our DFT code (256 atoms): 63 s on one H100.", "r²SCAN displacements of hydrogen in our DFT code (256 atoms): 1,027 s on 16 vCPUs (AMD EPYC 9755)."]}